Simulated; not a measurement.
{"formula": "ScMg4Rh5", "space_group": "P4/mmm", "property": "plasma frequency and Fermi velocity", "method": {"name": "r²SCAN", "program": "The DFT code and BoltzTraP2 26.3.1", "known_error": "In our tests on 28 metals, its plasma frequencies missed the measured ones by 13% in the median and were mostly too high, most of all in the magnets Fe and FeSn, at 1.7 and 2.6 times the measured."}, "notes": ["BoltzTraP2 interpolated the bands from 330 irreducible k-points. The sums over the Fermi surface are at 300 K, without spin–orbit coupling. The plasma frequency is Drude's, unscreened. All electrons are taken to have one mean free path λ, which isn't calculated. Correlations that make electrons heavier are left out."], "structure": {"cell": {"a": 3.129, "c": 15.434}, "sites": [["Sc", "1a", 0, 0, 0], ["Mg", "2g", 0, 0, 0.2052], ["Mg", "2g", 0, 0, 0.4012], ["Rh", "1d", 0.5, 0.5, 0.5], ["Rh", "2h", 0.5, 0.5, 0.1021], ["Rh", "2h", 0.5, 0.5, 0.3015]], "relaxed_in": "r²SCAN", "starting_structure": "a calculated one from the Alexandria database"}, "values": {"plasma_frequency_eV": 6.07, "rms_fermi_velocity_1e5_m_per_s": 7.11, "resistivity_times_mean_free_path_1e-16_ohm_m2": 9.86, "lowest_plasma_frequency_eV": 5.29, "highest_plasma_frequency_eV": 6.43, "resistivity_times_mean_free_path_along_best_axis_1e-16_ohm_m2": 8.58, "resistivity_times_mean_free_path_along_worst_axis_1e-16_ohm_m2": 14.1}, "ground_state": {"method": "r²SCAN", "program": "dft", "energy_above_hull_meV_per_atom": 16, "magnetic_order": "none"}, "notes_on_the_results": {"notes": ["The plasma frequency is 6.43 eV in the ab plane and 5.29 along c, with a root mean square of 6.07. On their own k-mesh, these sums have 0.42 states per eV and atom at the Fermi level.", "The resistivity times λ is 8.58 × 10⁻¹⁶ Ω m² in the ab plane and 14.1 along c, with a harmonic mean of 9.86."]}, "run_times": {"this_property": ["r²SCAN single point with band energies (10 atoms, 324 k-points, bands at 63 k-points): 17 s on 4 vCPUs (AMD EPYC).", "r²SCAN single point with band energies, 4 runs (10 atoms, 324 k-points): from 9 s (bands at 144 k-points) to 13 s (bands at 320 k-points) on 16 vCPUs (AMD EPYC), summing to 45 s.", "BoltzTraP2, band interpolation and Boltzmann transport, 3 runs (10 atoms, 12 bands): from 12 s (63 irreducible k-points) to 17 s (330 irreducible k-points) on 4 vCPUs (AMD EPYC), summing to 44 s.", "Together these used 16 vCPU-minutes."]}}